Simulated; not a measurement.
{"material": "amorphous Al₀.₈Pr₀.₂O₁.₅ on Si", "family": "amorphous insulators on silicon, germanium and other cubic channels", "design": {"channel": "Si", "host": "Al", "guest": "Pr", "share": 0.2, "nitrogen": 0}, "what": "one cell of amorphous Al₀.₈Pr₀.₂O₁.₅", "formula": "Al37Pr9O69", "method": "Quenched from the melt with the learned potential PET-MAD, which also gave the vibrations, and relaxed with its cell in r²SCAN (our DFT code). The gap with vibrations is from one snapshot, so its difference from the gap at rest is noisy. A gap is at Γ. It passes over one filled level for every 20 anions, and up to as many empty ones that are spread over fewer than ten atoms. Our DFT code is version 0.2.0, and VASP is version 6.6.1, in our patched build r10. PET-MAD gives forces in two ways, as the gradient of its energy and by a quicker direct prediction, which needn't agree with it. This cell was quenched with the gradient, and the glasses in the method's own check against measurements with the direct forces. The optical permittivity is from r²SCAN in VASP.", "check_against_measurements": {"summary": "This method failed its check, against internal photoemission from one group on 12 channels and photoemission from seven groups on silicon. Between channels, a change in the insulator's conduction edge over the channel's valence edge was 0.68 eV off (root mean square), where 0.5 was allowed and predicting no change gives 0.70. A change of insulator was 0.69 eV off for electrons, against 0.64, and 0.87 for holes, against 0.92. Without silica, both were about twice as far off as predicting no change. Against internal photoemission, the conduction edges of insulators other than silica lay 0.5 eV too low on silicon, on average, and 0.5 eV too high on germanium. Barriers for holes were 0.7 eV too high on average, and Al₂O₃'s and HfO₂'s on silicon 0.9 to 2.3 eV too high. Nine of the alloy channels weren't compared, SiGe among them. The channel's gap, which the barrier for electrons subtracts, is unchecked, as are the density, the permittivity and the bonds.", "properties": {}}, "known_limit": "Where our DFT code holds a lanthanide's 4f shell in the core, it uses pslibrary's PAW files with an added f projector. That projector was set by agreement with VASP, so a repeat in VASP isn't wholly independent.", "caveats": ["The learned potential treated Pr as La. DFT has Pr with its 4f shell in the core, so the edges leave out any 4f levels.", "By our own rule, a cell is partly crystallised if its cations' strongest Bragg peak is over half a perfect crystal's. Glassy ones have 0.15 to 0.4 of it, and some lie between.", "The hybrid's gaps of these glasses can miss those of real films by about 2 eV either way. Silica's is 9.9 eV against a measured 8.9 (Afanas'ev and Stesmans, 2000)."], "quench_ps": 13.8, "partly_crystallised": false, "density_g_cm3": 3.928, "optical_permittivity_zz": 3.029, "gap_ev": {"r2scan": 4.321, "hse06": 5.36, "dielectric_dependent_pbe0": 6.873, "dielectric_dependent_pbe0_with_vibrations": 6.74}, "cations": {"Al": {"anions_around": 4.405, "median_bond_angstrom": 1.796}, "Pr": {"anions_around": 7.111, "median_bond_angstrom": 2.484}}, "largest_force_left_ev_angstrom": 0.044, "structure_from_learned_potential": {"lattice_angstrom": [[11.307, 0.0, 0.0], [0.0, 11.307, 0.0], [0.0, 0.0, 11.307]], "sites_fractional": [["Al", 0.8005, 0.4998, 0.6795], ["O", 0.9692, 0.9532, 0.7584], ["O", 0.2798, 0.2739, 0.6549], ["O", 0.4133, 0.6772, 0.2409], ["O", 0.6909, 0.8132, 0.605], ["O", 0.0425, 0.57, 0.4872], ["Al", 0.3615, 0.6811, 0.0872], ["Al", 0.7818, 0.6126, 0.3033], ["O", 0.5103, 0.9452, 0.6587], ["Al", 0.4173, 0.0175, 0.2027], ["O", 0.0892, 0.6418, 0.7583], ["O", 0.4254, 0.787, 0.4814], ["Al", 0.925, 0.3018, 0.6923], ["Pr", 0.0731, 0.2231, 0.9668], ["Pr", 0.9705, 0.1266, 0.3888], ["O", 0.6921, 0.4605, 0.7905], ["O", 0.0488, 0.5744, 0.9923], ["Pr", 0.3839, 0.5963, 0.5559], ["O", 0.3264, 0.5196, 0.7429], ["O", 0.6881, 0.5546, 0.5676], ["Al", 0.3342, 0.7794, 0.3506], ["Al", 0.0214, 0.6534, 0.6162], ["O", 0.9086, 0.1962, 0.8058], ["O", 0.2039, 0.7161, 0.1185], ["Al", 0.6473, 0.3312, 0.7061], ["Al", 0.5823, 0.8094, 0.7307], ["O", 0.0242, 0.2704, 0.5821], ["O", 0.1189, 0.2594, 0.1809], ["O", 0.2872, 0.9165, 0.8697], ["O", 0.5219, 0.2812, 0.0397], ["O", 0.6053, 0.3048, 0.371], ["O", 0.1135, 0.494, 0.2412], ["O", 0.3775, 0.3521, 0.8953], ["O", 0.1963, 0.191, 0.4242], ["Al", 0.6303, 0.441, 0.4686], ["Al", 0.4484, 0.4344, 0.0224], ["O", 0.3868, 0.97, 0.0573], ["O", 0.2105, 0.1325, 0.8556], ["O", 0.0396, 0.7948, 0.5613], ["Al", 0.1571, 0.5251, 0.3961], ["Al", 0.9023, 0.546, 0.0669], ["O", 0.6383, 0.2172, 0.8046], ["Al", 0.281, 0.3748, 0.7775], ["O", 0.5004, 0.5121, 0.4111], ["O", 0.6777, 0.7183, 0.8269], ["O", 0.2155, 0.8811, 0.3658], ["Al", 0.9835, 0.9859, 0.1052], ["Al", 0.6025, 0.0553, 0.8033], ["O", 0.8855, 0.98, 0.5208], ["O", 0.3149, 0.5228, 0.0658], ["Al", 0.761, 0.3054, 0.3108], ["Al", 0.0114, 0.9377, 0.6084], ["Al", 0.2371, 0.0303, 0.4163], ["Al", 0.7647, 0.6898, 0.5502], ["O", 0.5152, 0.545, 0.9272], ["Al", 0.6648, 0.5776, 0.8883], ["O", 0.7267, 0.0369, 0.6903], ["O", 0.5373, 0.1165, 0.2323], ["Al", 0.2649, 0.2156, 0.2039], ["Al", 0.5571, 0.7994, 0.2132], ["Al", 0.4174, 0.2138, 0.9483], ["O", 0.9322, 0.4451, 0.764], ["Al", 0.0138, 0.3678, 0.2124], ["O", 0.9358, 0.8558, 0.0279], ["O", 0.5488, 0.3632, 0.5917], ["O", 0.5057, 0.772, 0.0647], ["O", 0.4699, 0.7012, 0.7182], ["O", 0.7432, 0.4694, 0.3546], ["O", 0.8259, 0.7144, 0.412], ["O", 0.9898, 0.9629, 0.2589], ["O", 0.1239, 0.9953, 0.0343], ["O", 0.7737, 0.1389, 0.3321], ["O", 0.777, 0.5868, 0.9922], ["O", 0.8994, 0.6188, 0.203], ["O", 0.2444, 0.6524, 0.3944], ["O", 0.1363, 0.0148, 0.5529], ["Al", 0.6613, 0.0379, 0.2951], ["O", 0.6272, 0.9804, 0.4426], ["Pr", 0.7331, 0.8372, 0.9967], ["Al", 0.262, 0.0361, 0.9769], ["Pr", 0.7567, 0.2395, 0.9903], ["O", 0.2365, 0.4182, 0.4747], ["O", 0.7033, 0.297, 0.1686], ["Pr", 0.1091, 0.8027, 0.9235], ["Pr", 0.4193, 0.2614, 0.4527], ["O", 0.8708, 0.6378, 0.6525], ["O", 0.4484, 0.8895, 0.2854], ["O", 0.3009, 0.1783, 0.0518], ["O", 0.3793, 0.0448, 0.4891], ["O", 0.6395, 0.6691, 0.2562], ["O", 0.9203, 0.3183, 0.3214], ["O", 0.742, 0.0329, 0.9074], ["O", 0.4531, 0.1039, 0.8484], ["Al", 0.1676, 0.5647, 0.1078], ["Al", 0.0534, 0.5138, 0.8373], ["O", 0.5243, 0.4583, 0.1612], ["O", 0.7875, 0.3436, 0.6257], ["Pr", 0.0318, 0.7778, 0.347], ["O", 0.3855, 0.2986, 0.2542], ["Al", 0.1694, 0.2915, 0.5416], ["O", 0.6697, 0.9115, 0.1974], ["Al", 0.4098, 0.6156, 0.8314], ["Al", 0.8502, 0.0497, 0.7906], ["Al", 0.7352, 0.9584, 0.5573], ["Al", 0.4259, 0.8627, 0.946], ["O", 0.1419, 0.3894, 0.8447], ["O", 0.9354, 0.3923, 0.0781], ["O", 0.2877, 0.0742, 0.2644], ["O", 0.3449, 0.7168, 0.9303], ["Al", 0.5205, 0.5644, 0.2685], ["Pr", 0.3055, 0.0456, 0.7019], ["O", 0.916, 0.1197, 0.0614], ["Al", 0.4869, 0.9295, 0.503], ["Al", 0.5443, 0.2918, 0.2023], ["O", 0.5574, 0.9015, 0.8661]]}, "structure_after_r2scan": {"lattice_angstrom": [[11.219, -0.157, -0.072], [-0.157, 11.368, -0.178], [-0.072, -0.178, 11.178]], "sites_fractional": [["Al", 0.8032, 0.5018, 0.6829], ["O", 0.9672, 0.962, 0.7564], ["O", 0.2802, 0.2684, 0.649], ["O", 0.417, 0.6779, 0.2428], ["O", 0.6893, 0.8139, 0.6077], ["O", 0.0403, 0.5676, 0.4945], ["Al", 0.3654, 0.6803, 0.0866], ["Al", 0.7844, 0.6135, 0.3086], ["O", 0.5113, 0.9514, 0.6591], ["Al", 0.4153, 0.0142, 0.201], ["O", 0.0954, 0.6428, 0.7653], ["O", 0.4211, 0.7901, 0.4836], ["Al", 0.9225, 0.3031, 0.6917], ["Pr", 0.0755, 0.216, 0.961], ["Pr", 0.9686, 0.1265, 0.3928], ["O", 0.6959, 0.4603, 0.7956], ["O", 0.0508, 0.572, 0.995], ["Pr", 0.3755, 0.5988, 0.5525], ["O", 0.3246, 0.5141, 0.7381], ["O", 0.6906, 0.5551, 0.5746], ["Al", 0.3316, 0.7786, 0.349], ["Al", 0.0243, 0.6569, 0.6225], ["O", 0.9066, 0.203, 0.8092], ["O", 0.208, 0.7145, 0.1224], ["Al", 0.6453, 0.3314, 0.7072], ["Al", 0.5813, 0.8072, 0.7309], ["O", 0.0213, 0.2651, 0.5815], ["O", 0.1212, 0.2617, 0.1703], ["O", 0.2837, 0.9094, 0.8605], ["O", 0.5262, 0.283, 0.0375], ["O", 0.6037, 0.3077, 0.3732], ["O", 0.1115, 0.4911, 0.24], ["O", 0.3789, 0.3495, 0.8932], ["O", 0.1918, 0.1914, 0.416], ["Al", 0.6288, 0.4428, 0.4719], ["Al", 0.4507, 0.4346, 0.0222], ["O", 0.3821, 0.964, 0.0544], ["O", 0.211, 0.1274, 0.8483], ["O", 0.0478, 0.7964, 0.568], ["Al", 0.1498, 0.5234, 0.3976], ["Al", 0.9029, 0.5475, 0.0704], ["O", 0.6344, 0.2166, 0.8018], ["Al", 0.2811, 0.3703, 0.7747], ["O", 0.501, 0.5165, 0.4151], ["O", 0.6763, 0.7178, 0.8272], ["O", 0.2165, 0.88, 0.3633], ["Al", 0.9863, 0.9868, 0.1041], ["Al", 0.5975, 0.0536, 0.7935], ["O", 0.8871, 0.9709, 0.513], ["O", 0.3161, 0.5219, 0.0657], ["Al", 0.7636, 0.307, 0.317], ["Al", 0.0114, 0.9395, 0.6077], ["Al", 0.2343, 0.0313, 0.4094], ["Al", 0.7674, 0.6909, 0.5599], ["O", 0.5142, 0.5468, 0.9271], ["Al", 0.6659, 0.5803, 0.8914], ["O", 0.7297, 0.0422, 0.6838], ["O", 0.5374, 0.1146, 0.2305], ["Al", 0.2646, 0.2131, 0.2], ["Al", 0.5594, 0.7996, 0.2169], ["Al", 0.4195, 0.2134, 0.9444], ["O", 0.9358, 0.4479, 0.7609], ["Al", 0.0123, 0.3628, 0.2071], ["O", 0.9348, 0.8533, 0.0293], ["O", 0.5452, 0.3652, 0.5935], ["O", 0.5075, 0.7726, 0.0647], ["O", 0.4646, 0.7011, 0.7177], ["O", 0.7459, 0.4717, 0.3591], ["O", 0.8295, 0.7155, 0.4219], ["O", 0.9969, 0.9664, 0.2599], ["O", 0.1246, 0.9957, 0.0289], ["O", 0.7708, 0.1441, 0.3416], ["O", 0.7777, 0.5947, 0.9991], ["O", 0.9057, 0.6216, 0.2109], ["O", 0.2386, 0.6521, 0.3918], ["O", 0.133, 0.0191, 0.5457], ["Al", 0.66, 0.0406, 0.2965], ["O", 0.627, 0.9782, 0.4414], ["Pr", 0.7301, 0.845, 0.9964], ["Al", 0.2636, 0.0334, 0.9683], ["Pr", 0.7574, 0.2382, 0.9904], ["O", 0.2324, 0.4197, 0.4758], ["O", 0.7056, 0.2959, 0.1727], ["Pr", 0.1125, 0.7951, 0.933], ["Pr", 0.4155, 0.262, 0.4538], ["O", 0.8736, 0.6439, 0.6642], ["O", 0.4484, 0.8907, 0.2864], ["O", 0.3042, 0.175, 0.0476], ["O", 0.3795, 0.0494, 0.4866], ["O", 0.643, 0.6724, 0.2619], ["O", 0.9252, 0.3178, 0.3227], ["O", 0.7383, 0.0352, 0.9045], ["O", 0.4499, 0.098, 0.848], ["Al", 0.1702, 0.5625, 0.1114], ["Al", 0.0599, 0.5123, 0.8388], ["O", 0.5274, 0.4594, 0.1632], ["O", 0.7848, 0.3441, 0.6243], ["Pr", 0.0287, 0.7813, 0.3492], ["O", 0.3871, 0.2978, 0.2532], ["Al", 0.1666, 0.2901, 0.5386], ["O", 0.6731, 0.9128, 0.1984], ["Al", 0.4081, 0.6129, 0.8298], ["Al", 0.8489, 0.054, 0.7903], ["Al", 0.7369, 0.955, 0.5539], ["Al", 0.4231, 0.8595, 0.9415], ["O", 0.142, 0.3854, 0.8438], ["O", 0.9294, 0.392, 0.0748], ["O", 0.2857, 0.0728, 0.2591], ["O", 0.3413, 0.7135, 0.9297], ["Al", 0.5221, 0.567, 0.2722], ["Pr", 0.3032, 0.0391, 0.6955], ["O", 0.9169, 0.117, 0.0609], ["Al", 0.4849, 0.9335, 0.5], ["Al", 0.5462, 0.2937, 0.2034], ["O", 0.5557, 0.8996, 0.8648]]}, "run_times": ["r²SCAN and HSE06 on the channel's crystal in our DFT code (8 atoms): 26 s on 16 vCPUs (Intel Xeon).", "melt and quench of the insulator on the channel with PET-MAD, 10 runs (229 atoms): 848 to 2,642 s each on 16 vCPUs (AMD EPYC).", "r²SCAN relaxation of the stack in our DFT code, 10 runs (229 atoms): 116 to 246 s each on 16 vCPUs (AMD EPYC, Intel Xeon).", "melt, quench and vibrations of the glass with PET-MAD, on its energy's gradient, 6 runs (115 atoms): 2,402 to 2,588 s each on 4 vCPUs (Intel Xeon).", "r²SCAN relaxation of the glass in our DFT code, 6 runs (115 atoms): 101 to 586 s each on 16 vCPUs (AMD EPYC, Intel Xeon).", "levels of the glass in our DFT code, once with HSE06 and twice with dielectric-dependent PBE0, 6 runs (115 atoms): 175 to 391 s each on 16 vCPUs (AMD EPYC, Intel Xeon)."]}